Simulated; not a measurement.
{"formula": "LaAg2Al4Si", "space_group": "P4/nmm", "property": "electric field gradients and quadrupole couplings", "method": {"name": "r²SCAN", "program": "dft", "known_error": "In our tests on 74 crystals, 83 quadrupole couplings of various elements lay typically 10% from the measured ones, and within 25% four times in five, though small ones can be far off."}, "notes": ["The gradients are for atoms at rest. Vzz is the tensor's principal value of largest size. A coupling is the size of eQVzz/h, for the isotope's tabulated quadrupole moment Q (Stone, IAEA, INDC(NDS)-0833, 2021). A site's number counts its element's sites in the structure's order."], "caution": "Some of these results are doubtful; see the notes after them.", "values": {"sites": {"La": {"Vzz_1e21_V_per_m2": 7.55, "asymmetry": 0.0, "isotope": "139La", "quadrupole_coupling_size_MHz": 37.6, "highest_NQR_line_MHz": 8.06}, "Ag1": {"Vzz_1e21_V_per_m2": 3.02, "asymmetry": 0.0}, "Ag2": {"Vzz_1e21_V_per_m2": null}, "Al": {"Vzz_1e21_V_per_m2": 1.3, "asymmetry": 0.84, "Vzz_axis": "at 18° to its shortest bond (to Si)", "isotope": "27Al", "quadrupole_coupling_size_MHz": 4.61, "highest_NQR_line_MHz": 1.25}, "Si": {"Vzz_1e21_V_per_m2": -1.34, "asymmetry": 0.0}}}, "structure": {"origin_choice": 2, "cell": {"a": 6.152, "c": 8.221}, "sites": [["La", "2a", 0.75, 0.25, 0], ["Ag", "2b", 0.75, 0.25, 0.5], ["Ag", "2c", 0.25, 0.25, 0.1509], ["Al", "8j", 0.0014, 0.0014, 0.6767], ["Si", "2c", 0.25, 0.25, 0.8492]], "relaxed_in": "r²SCAN", "starting_structure": "a guess, made by putting other elements into another crystal's structure, and relaxing or resizing it with learned potentials"}, "ground_state": {"method": "r²SCAN", "program": "dft", "energy_above_hull_meV_per_atom": 0, "magnetic_order": "none"}, "notes_on_the_results": {"notes": ["In 10²¹ V/m², Vzz comes out as −0.31 (asymmetry 0.00) at Ag2. That isn't given as a value, since it changes much with the k-points.", "By Löwdin's projections, Al's p orbital along the axis of Vzz holds 0.64 electrons, and the two across it 0.81 each on average. These counts move charge from anions to cations, so they compare only between sites with like neighbours, and to about 0.03 electron. In our tests an imbalance of under 0.2 electron followed the gradient poorly.", "At La, Ag1 and Si, a coarser mesh of k-points may change the gradient by up to a quarter, or by 0.04 × 10²¹ V/m² where it is small.", "Where the asymmetry is near 1, Vzz's sign and axis say little."]}, "run_times": {"this_property": ["r²SCAN single point with electric field gradients (16 atoms, 640 k-points): 10 s on 16 vCPUs (AMD EPYC).", "r²SCAN single point with electric field gradients (16 atoms, 294 k-points): 17 s on 4 vCPUs (AMD EPYC).", "r²SCAN single point (16 atoms, 294 k-points): 30 s on 4 vCPUs (AMD EPYC).", "Together these used 5.8 vCPU-minutes."]}}